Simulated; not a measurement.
{"formula": "CsKReF6", "space_group": "P-31c", "property": "Bader charges", "method": {"name": "r²SCAN, with Bader's analysis of the density", "program": "our DFT code", "known_error": "In our tests on over 100 crystals, our DFT code's and VASP's mean charges of an element differed by 0.01 e in the median, and by about 0.3 e at most, in perchlorates, where our DFT code's match a calculation with all the electrons."}, "notes": ["A Bader charge is not an oxidation state: in a salt it's usually smaller, and in an alloy it also counts how the atoms share the space.", "Our own script averages the atoms' charges, and gives any maximum of the density on a bond between two like atoms of a non-metal or metalloid to those atoms.", "The values leave out spin–orbit coupling.", "The remaining notes are on the crystal's structure and ground state.", "With spin–orbit coupling a gap in r²SCAN is usually too narrow, so it needn't be nearer the real one than the gap without.", "The magnetic orders were compared without spin–orbit coupling, which is strong on Re, and can change which is lowest.", "r²SCAN can choose the wrong magnetic order, or give one to a crystal that really has none."], "caution": "The crystal's structure or ground state is in some doubt; see the notes after the results.", "structure": {"cell": {"a": 6.388, "c": 11.46}, "sites": [["Cs", "2b", 0, 0, 0], ["K", "2c", "1/3", "2/3", 0.25], ["Re", "2d", "2/3", "1/3", 0.25], ["F", "12i", 0.077, 0.4145, 0.6536]], "relaxed_in": "r²SCAN", "starting_structure": "a calculated one from the Alexandria database"}, "values": {"mean_charges_e": {"Cs": 0.95, "K": 0.91, "Re": 2.52, "F": -0.73}, "mean_basin_volumes_Å3": {"Cs": 38.0, "K": 20.1, "Re": 11.8, "F": 17.2}}, "ground_state": {"method": "r²SCAN", "program": "our DFT code", "energy_above_hull_meV_per_atom": 43, "magnetic_order": "ferromagnetic", "kind_of_order_is_decided_in_this_method": false}, "notes_on_the_results": {"notes": ["The basins leave out 14% of the cell, where the density is under 0.001 electrons per bohr³.", "The remaining notes are on the crystal's structure and ground state.", "The magnetic order is undecided, since the lowest states are too close to rank with confidence.", "Without a U, the gap in r²SCAN of a compound with moments on an open d shell can be several times too narrow."]}, "run_times": {"this_property": ["Our DFT code, r²SCAN single point with Bader charges (18 atoms, 144 k-points, spin-polarised): 30 s on 16 vCPUs (Intel Xeon)."]}}